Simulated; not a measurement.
{"material": "amorphous Ti₉₂Nb₈ oxide", "nominal_atomic_percent": {"Nb": 2.63, "O": 67.11, "Ti": 30.26}, "how_its_cells_were_made": "The learned potential PET-MAD-S 1.6 cooled 6 melts of about 100 atoms (starting temperature 2900 to 3000 K) at 63 to 67 K/ps, with its pressure corrected to DFT's, to 45% of their starting temperature, and then to 300 K in a few ps. VASP, in r²SCAN+rVV10 without spin, then relaxed each glass's atoms and volume at 0 K. Springs kept the hot anions from pairing. So fast a quench leaves more disorder than a real glass has, and the composition may really crystallise or unmix.", "cell": "Number 1 of 6. One cell's values scatter about the glass's.", "atoms_in_the_cell": {"Nb": 2, "O": 67, "Ti": 31}, "structure": {"method": "A learned potential's quench, last relaxed in r²SCAN+rVV10 by our DFT code.", "cubic_cell_side_angstrom": 10.399, "positions_angstrom": {"Nb": [[3.53, 7.53, 9.53], [1.06, 2.34, 5.33]], "O": [[4.92, 4.38, 0.41], [8.31, 4.34, 2.35], [1.09, 2.04, 2.21], [7.72, 0.86, 9.38], [8.59, 9.89, 0.74], [4.48, 0.9, 3.54], [9.95, 5.88, 9.53], [2.63, 3.31, 4.34], [3.11, 0.77, 1.4], [2.57, 6.71, 7.81], [9.87, 1.2, 4.46], [3.47, 5.05, 6.15], [7.47, 7.68, 3.21], [4.14, 4.16, 8.37], [3.47, 5.67, 3.19], [6.7, 3.06, 7.74], [7.22, 7.92, 0.39], [8.17, 0.78, 6.57], [9.33, 9.52, 3.28], [5.82, 8.25, 5.8], [10.28, 3.6, 4.42], [4.15, 8.59, 7.95], [0.5, 4.81, 1.16], [0.7, 6.28, 4.48], [6.9, 2.2, 2.64], [5.34, 6.77, 8.96], [2.75, 3.55, 1.39], [2.5, 0.22, 8.55], [2.5, 5.8, 10.01], [7.62, 2.79, 4.87], [4.64, 8.79, 3.17], [5.98, 5.39, 4.58], [1.67, 3.44, 9.05], [6.71, 2.76, 0.25], [6.55, 9.54, 8.17], [5.5, 0.84, 6.23], [6.14, 0.13, 1.27], [8.76, 8.74, 5.77], [1.06, 8.82, 6.6], [6.78, 0.07, 4.28], [9.07, 1.54, 2.07], [3.76, 9.18, 0.2], [8.01, 7.64, 8.22], [9.53, 3.11, 0.01], [9.68, 9.44, 8.66], [0.81, 9.79, 1.35], [9.72, 7.2, 1.41], [3.52, 9.87, 5.86], [9.99, 6.5, 7.05], [6.35, 5.63, 1.94], [1.98, 6.85, 1.78], [5.31, 3.28, 5.51], [4.44, 6.88, 0.79], [2.73, 2.04, 6.81], [4.94, 1.5, 8.73], [1.49, 8.92, 3.62], [8.45, 5.37, 4.89], [6.81, 5.85, 7.1], [8.79, 4.31, 7.06], [3.2, 7.39, 5.11], [7.55, 5.25, 9.84], [0.24, 1.66, 6.92], [4.78, 3.3, 2.99], [1.61, 8.21, 9.81], [1.14, 4.17, 6.51], [1.92, 1.01, 4.21], [0.96, 1.3, 10.08]], "Ti": [[7.02, 4.33, 6.08], [9.82, 8.36, 7.17], [7.64, 1.19, 0.92], [3.86, 0.71, 7.28], [6.86, 1.11, 7.67], [2.94, 2.17, 2.85], [1.04, 3.02, 0.62], [8.81, 2.74, 3.42], [5.07, 9.57, 4.78], [6.24, 6.43, 0.21], [9.15, 4.69, 0.56], [2.01, 10.13, 0.09], [0.8, 6.73, 0.32], [4.55, 10.01, 1.81], [0.6, 0.03, 3.06], [2.56, 4.82, 7.77], [8.57, 8.45, 1.95], [5.44, 3.21, 9.13], [10.21, 5.2, 5.64], [7.35, 5.94, 3.54], [2.03, 7.19, 3.66], [6.13, 3.74, 1.73], [5.87, 1.99, 4.3], [6.14, 7.82, 7.52], [4.13, 4.57, 4.63], [8.48, 10.3, 4.95], [3.34, 5.37, 1.35], [8.04, 9.32, 9.41], [2.76, 8.22, 6.58], [1.39, 1.78, 8.31], [8.54, 5.74, 8.16]]}}, "density": {"method": "The volume that VASP's r²SCAN+rVV10 gave after the learned potential's quench.", "known_error": "It was 4% from the measured density (root mean square) in 45 oxide glasses and dense films.", "g_per_cm3": 4.05}, "thermal_conductivity": {"method": "Calculated by the harmonic theory of Allen and Feldman, in r²SCAN+rVV10 without spin, by our plane-wave PAW DFT code. That relaxed the cell's atoms again at its volume, to 0.003 eV/Å, and found its force constants by perturbation theory, at 500 eV and Γ. They were interpolated to 4×4×4 wavevectors, with the long-ranged forces of the Born charges. A mode's diffusivity sums its couplings to the others by the heat flux, and we gave that sum's delta function a Gaussian's standard deviation of 1.3 meV, which is four spacings of the lower half of the modes. The modes have Bose–Einstein statistics, and the structure is frozen at every temperature. Anharmonicity, the long free paths of sound waves, any electrons' heat and a film's interfaces are left out.", "known_error": "It usually reads low, and it failed its check on films. For about 55 bulk oxide glasses at room temperature, it gave a median 0.8 of the measured value, and 0.65 to 1.1 for eight in ten. About a quarter of those were measured as diffusivities, which we multiplied by our own heat capacities. For 19 oxide and nitride films the median was 0.8 too, but that range was 0.5 to 1.6, and it predicted the changes between one laboratory's films no better than assuming none. In–Zn and In–Ga–Zn oxides read 0.45 to 0.75, and no oxide of Hf or Zr could be checked. Other temperatures are nearly unchecked, and the cold values can be much lower still, as Si₃N₄'s was at 100 K.", "at_300_k_w_per_m_k": 1.15, "along_x_y_and_z_at_300_k_w_per_m_k": [1.12, 1.11, 1.23], "by_temperature_w_per_m_k": {"100 K": 0.506, "150 K": 0.751, "200 K": 0.931, "250 K": 1.06, "300 K": 1.15, "400 K": 1.27, "500 K": 1.34, "600 K": 1.38}}, "dielectric_response": {"method": "Perturbation theory in r²SCAN+rVV10 by our DFT code, on a shifted 2×2×2 mesh, with the ions' part from the harmonic modes at Γ. One soft mode can dominate that part in a cell.", "known_error": "These weren't themselves checked against measurements. In 356 oxide cells both constants were a median 2% above those of a method in VASP, whose static constant erred by about 25% against measured oxides. That one was 1.6 to 1.8 times too high for five of nine films with much La or Zr, and only 0.4 to 0.6 of the four highest measured constants, those of Nb₂O₅, SrTa₂O₆, LaLuO₃ and a bismuth borate.", "electronic_dielectric_constant": 5.63, "static_dielectric_constant": 26.3, "mean_born_charges_e": {"Nb": 6.31, "O": -2.61, "Ti": 5.23}}, "run_times": ["r²SCAN+rVV10 relaxation, perturbation theory with a field and Allen–Feldman sums in our DFT code (100 atoms): 503 s on 16 vCPUs (AMD EPYC)."]}